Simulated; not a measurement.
{"formula": "CuGa2O(SeO3)3", "space_group": "Pmna", "property": "phonon spectrum", "method": {"name": "harmonic phonons by finite displacements in r²SCAN", "program": "Our DFT code for the forces and phonopy 4.13 for the interpolation, with our own scripts for the force constants and sums", "known_error": "In our tests of r²SCAN, 11 of 136 crystals with a measured structure had an imaginary mode, and in 7 crystals whose lowest mode was at 20i to 73i cm⁻¹, VASP's lay within 9 cm⁻¹ of it."}, "notes": ["The force constants are from frozen waves at 8 distinct wavevectors, on a superlattice that is at least 13 Å across.", "The LO–TO splitting is from Born charges and ε∞ found by perturbation theory in our DFT code with PBEsol+U, on the crystal as relaxed in PBEsol+U, with a U of 7 eV on Cu, so the longitudinal modes and the highest frequency are less sure than the rest.", "The optical frequencies at Γ are without the shift of the longitudinal modes.", "The zone's boundary is listed only where a wave doubles the cell.", "The dispersion's lines are in the reciprocal axes of the conventional cell, and run from Γ up to the wave that doubles the primitive cell. A point with * is interpolated, which is least sure for the lowest branches, and can make a real mode imaginary. At ζ = 0 the longitudinal modes have their shift for that direction. Only the lowest and the highest modes are listed, and … stands for the rest.", "A negative frequency is an imaginary one.", "Wavevectors q are in the reciprocal axes of the conventional cell.", "The remaining notes are on the crystal's structure and ground state.", "r²SCAN binds monovalent Cu in oxides too weakly against divalent Cu and the metal, by about 0.1 eV for each Cu atom in our test against measurement. So it makes Cu₂O unstable against CuO and Cu, though the real one is stable.", "r²SCAN can choose the wrong magnetic order, or give one to a crystal that really has none."], "caution": "Some of these results are doubtful; see the notes after them.", "structure": {"cell": {"a": 6.625, "b": 9.745, "c": 13.099}, "sites": [["Cu", "4g", 0.25, 0.1643, 0.25], ["Ga", "4g", 0.25, 0.7204, 0.25], ["Ga", "4h", 0, 0.492, 0.6236], ["Se", "4h", 0, 0.0517, 0.8798], ["Se", "4h", 0, 0.1952, 0.4682], ["Se", "4h", 0, 0.4254, 0.1337], ["O", "4h", 0, 0.0504, 0.2283], ["O", "4h", 0, 0.3716, 0.2597], ["O", "4h", 0, 0.3318, 0.7025], ["O", "4h", 0, 0.3758, 0.4841], ["O", "8i", 0.1976, 0.4618, 0.8676], ["O", "8i", 0.2009, 0.1551, 0.8583], ["O", "8i", 0.2068, 0.1769, 0.3935]], "relaxed_in": "r²SCAN", "starting_structure": "a measured one from the Crystallography Open Database"}, "values": {"has_imaginary_modes": true, "most_imaginary_frequency_cm-1": -41, "most_imaginary_at": "q = (0, 1/2, 0)", "highest_frequency_cm-1": 885, "optical_frequencies_at_gamma_cm-1": [-18, 28, 34, 39, 42, 43, 48, 50, 57, 59, 60, 65, 82, 83, 84, 86, 90, 91, 98, 101, 102, 110, 113, 117, 119, 123, 123, 124, 124, 126, 129, 130, 134, 137, 138, 139, 144, 144, 147, 148, 149, 152, 154, 158, 161, 163, 167, 170, 170, 171, 174, 177, 179, 184, 184, 187, 191, 191, 191, 197, 198, 199, 200, 206, 209, 209, 210, 211, 212, 215, 220, 221, 227, 232, 232, 243, 244, 256, 256, 256, 265, 280, 280, 285, 291, 292, 294, 296, 298, 300, 300, 307, 311, 312, 314, 315, 316, 321, 328, 332, 334, 340, 341, 347, 356, 356, 359, 361, 362, 381, 382, 385, 389, 389, 392, 399, 404, 408, 410, 414, 416, 420, 423, 424, 426, 437, 438, 440, 440, 467, 469, 481, 482, 483, 486, 499, 501, 501, 503, 505, 509, 515, 515, 522, 530, 583, 605, 631, 632, 634, 635, 636, 638, 643, 649, 673, 673, 677, 677, 698, 706, 721, 723, 723, 725, 742, 742, 745, 748, 749, 760, 761, 768, 799, 801, 812, 814, 819, 821, 825, 832, 835, 837, 839, 841, 844, 860, 870, 882], "highest_longitudinal_frequency_at_gamma_cm-1": 883, "frequencies_at_zone_boundary_cm-1": {"q = (0, 1/2, 0)": [-41, -38, -11, 21, 22, 40, 41, 52, 55, 60, 61, 61, 63, 66, 70, 70, 75, 79, 81, 88, 97, 102, 105, 106, 108, 110, 110, 112, 119, 120, 120, 121, 124, 129, 133, 134, 136, 139, 143, 147, 150, 153, 154, 156, 157, 158, 161, 163, 171, 172, 173, 174, 175, 176, 179, 180, 184, 184, 185, 185, 191, 196, 196, 198, 202, 204, 206, 206, 206, 208, 212, 213, 215, 218, 221, 223, 232, 236, 244, 245, 255, 256, 262, 276, 278, 279, 285, 287, 292, 295, 297, 299, 301, 304, 311, 311, 313, 316, 316, 316, 317, 326, 334, 337, 343, 343, 347, 356, 358, 360, 361, 361, 379, 381, 384, 389, 389, 389, 401, 404, 408, 409, 415, 416, 421, 422, 424, 426, 435, 440, 440, 440, 465, 469, 483, 483, 486, 489, 499, 501, 501, 503, 503, 508, 517, 517, 517, 521, 586, 614, 629, 631, 634, 641, 649, 653, 660, 666, 673, 676, 677, 694, 708, 719, 721, 722, 723, 729, 741, 743, 745, 746, 748, 761, 764, 767, 800, 800, 814, 819, 820, 823, 828, 828, 830, 838, 839, 842, 842, 860, 883, 885], "q = (0, 1/2, 1/2)": [-41, -41, 28, 28, 40, 40, 48, 48, 50, 50, 63, 63, 65, 65, 68, 68, 78, 78, 84, 84, 96, 96, 108, 108, 110, 110, 114, 114, 116, 116, 122, 122, 124, 124, 130, 130, 139, 139, 144, 144, 151, 151, 154, 154, 159, 159, 161, 161, 171, 171, 173, 173, 178, 178, 180, 180, 181, 181, 189, 189, 193, 193, 197, 197, 204, 204, 207, 207, 209, 209, 211, 211, 216, 216, 224, 224, 227, 227, 245, 245, 258, 258, 268, 268, 277, 277, 287, 287, 294, 294, 299, 299, 304, 304, 308, 308, 313, 313, 318, 318, 323, 323, 337, 337, 341, 341, 352, 352, 359, 359, 361, 361, 381, 381, 385, 385, 389, 389, 403, 403, 409, 409, 415, 415, 421, 421, 425, 425, 438, 438, 440, 440, 465, 465, 481, 481, 494, 494, 499, 499, 501, 501, 509, 509, 513, 513, 520, 520, 598, 598, 632, 632, 638, 638, 648, 648, 671, 671, 675, 675, 678, 678, 704, 704, 722, 722, 726, 726, 743, 743, 747, 747, 759, 759, 763, 763, 800, 800, 816, 816, 820, 820, 828, 828, 837, 837, 842, 842, 850, 850, 884, 884], "q = (0, 0, 1/2)": [11, 11, 15, 15, 29, 29, 41, 41, 51, 51, 55, 55, 60, 60, 68, 68, 79, 79, 89, 89, 99, 99, 102, 102, 112, 112, 112, 112, 122, 122, 124, 124, 126, 126, 132, 132, 136, 136, 137, 137, 146, 146, 155, 155, 156, 156, 159, 159, 163, 163, 169, 169, 180, 180, 180, 180, 184, 184, 189, 189, 190, 190, 198, 198, 206, 206, 206, 206, 209, 209, 210, 210, 215, 215, 227, 227, 231, 231, 244, 244, 260, 260, 261, 261, 281, 281, 287, 287, 293, 293, 299, 299, 303, 303, 309, 309, 312, 312, 317, 317, 325, 325, 336, 336, 337, 337, 352, 352, 358, 358, 362, 362, 381, 381, 388, 388, 389, 389, 403, 403, 409, 409, 415, 415, 422, 422, 425, 425, 438, 438, 440, 440, 466, 466, 484, 484, 487, 487, 501, 501, 506, 506, 512, 512, 517, 517, 534, 534, 595, 595, 632, 632, 633, 633, 638, 638, 649, 649, 675, 675, 676, 676, 702, 702, 722, 722, 729, 729, 743, 743, 749, 749, 761, 761, 761, 761, 800, 800, 814, 814, 820, 820, 832, 832, 838, 838, 842, 842, 853, 853, 878, 878], "q = (1/2, 0, 1/2)": [32, 32, 42, 42, 48, 48, 50, 50, 58, 58, 61, 61, 62, 62, 69, 69, 80, 80, 89, 89, 96, 96, 99, 99, 102, 102, 104, 104, 117, 117, 131, 131, 138, 138, 142, 142, 142, 142, 148, 148, 148, 148, 153, 153, 156, 156, 158, 158, 163, 163, 176, 176, 180, 180, 185, 185, 186, 186, 188, 188, 191, 191, 191, 191, 202, 202, 205, 205, 212, 212, 220, 220, 227, 227, 229, 229, 243, 243, 251, 251, 258, 258, 262, 262, 267, 267, 269, 269, 293, 293, 299, 299, 301, 301, 311, 311, 313, 313, 314, 314, 323, 323, 335, 335, 350, 350, 351, 351, 358, 358, 368, 368, 369, 369, 376, 376, 393, 393, 394, 394, 414, 414, 418, 418, 419, 419, 424, 424, 458, 458, 459, 459, 476, 476, 477, 477, 482, 482, 485, 485, 496, 496, 502, 502, 512, 512, 516, 516, 589, 589, 617, 617, 623, 623, 655, 655, 661, 661, 663, 663, 667, 667, 702, 702, 737, 737, 739, 739, 755, 755, 757, 757, 765, 765, 784, 784, 801, 801, 814, 814, 819, 819, 820, 820, 836, 836, 838, 838, 870, 870, 876, 876], "q = (1/2, 0, 0)": [37, 37, 42, 42, 45, 45, 50, 50, 52, 52, 59, 59, 66, 66, 71, 71, 84, 84, 85, 85, 90, 90, 102, 102, 104, 104, 112, 112, 114, 114, 130, 130, 134, 134, 141, 141, 144, 144, 147, 147, 149, 149, 152, 152, 152, 152, 158, 158, 170, 170, 173, 173, 179, 179, 186, 186, 186, 186, 188, 188, 190, 190, 195, 195, 201, 201, 204, 204, 211, 211, 220, 220, 227, 227, 230, 230, 244, 244, 248, 248, 259, 259, 260, 260, 268, 268, 269, 269, 293, 293, 299, 299, 301, 301, 311, 311, 312, 312, 314, 314, 321, 321, 339, 339, 349, 349, 352, 352, 362, 362, 365, 365, 368, 368, 374, 374, 393, 393, 397, 397, 415, 415, 418, 418, 419, 419, 422, 422, 457, 457, 462, 462, 476, 476, 477, 477, 482, 482, 484, 484, 495, 495, 503, 503, 512, 512, 515, 515, 589, 589, 618, 618, 622, 622, 659, 659, 660, 660, 663, 663, 664, 664, 705, 705, 736, 736, 742, 742, 750, 750, 760, 760, 763, 763, 788, 788, 793, 793, 816, 816, 817, 817, 826, 826, 832, 832, 844, 844, 866, 866, 877, 877], "q = (1/2, 1/2, 0)": [40, 40, 47, 47, 50, 50, 53, 53, 59, 59, 59, 59, 71, 71, 71, 71, 79, 79, 84, 84, 86, 86, 91, 91, 107, 107, 123, 123, 124, 124, 129, 129, 136, 136, 138, 138, 140, 140, 145, 145, 146, 146, 156, 156, 157, 157, 158, 158, 167, 167, 168, 168, 174, 174, 181, 181, 185, 185, 188, 188, 190, 190, 193, 193, 204, 204, 211, 211, 215, 215, 223, 223, 226, 226, 227, 227, 243, 243, 251, 251, 257, 257, 260, 260, 268, 268, 269, 269, 295, 295, 300, 300, 301, 301, 310, 310, 311, 311, 314, 314, 320, 320, 339, 339, 352, 352, 354, 354, 364, 364, 366, 366, 367, 367, 369, 369, 394, 394, 397, 397, 412, 412, 416, 416, 420, 420, 421, 421, 457, 457, 460, 460, 476, 476, 476, 476, 484, 484, 486, 486, 494, 494, 501, 501, 513, 513, 517, 517, 590, 590, 615, 615, 628, 628, 650, 650, 651, 651, 675, 675, 680, 680, 699, 699, 738, 738, 742, 742, 747, 747, 756, 756, 767, 767, 780, 780, 798, 798, 812, 812, 821, 821, 827, 827, 834, 834, 838, 838, 869, 869, 876, 876], "q = (1/2, 1/2, 1/2)": [42, 42, 46, 46, 47, 47, 49, 49, 61, 61, 66, 66, 69, 69, 71, 71, 79, 79, 82, 82, 88, 88, 89, 89, 108, 108, 121, 121, 129, 129, 130, 130, 132, 132, 138, 138, 140, 140, 144, 144, 152, 152, 154, 154, 157, 157, 160, 160, 162, 162, 171, 171, 172, 172, 181, 181, 186, 186, 188, 188, 189, 189, 192, 192, 202, 202, 209, 209, 220, 220, 221, 221, 225, 225, 227, 227, 242, 242, 251, 251, 257, 257, 262, 262, 267, 267, 269, 269, 294, 294, 300, 300, 301, 301, 310, 310, 312, 312, 313, 313, 323, 323, 336, 336, 353, 353, 353, 353, 361, 361, 364, 364, 367, 367, 375, 375, 391, 391, 398, 398, 412, 412, 418, 418, 419, 419, 421, 421, 457, 457, 459, 459, 475, 475, 478, 478, 484, 484, 486, 486, 495, 495, 500, 500, 513, 513, 517, 517, 591, 591, 615, 615, 628, 628, 650, 650, 651, 651, 676, 676, 679, 679, 698, 698, 740, 740, 740, 740, 749, 749, 755, 755, 767, 767, 783, 783, 797, 797, 810, 810, 822, 822, 824, 824, 831, 831, 842, 842, 867, 867, 877, 877]}, "dispersion_cm-1": {"(ζ, 0, 0)": {"ζ = 0": [-18, 0, 0, 0, 28, 34, 39, 42, 43, 48, 50, 58, 59, 60, 65, 82, 83, "…", 841, 844, 860, 870, 882], "ζ = 1/4*": [22, 27, 32, 33, 38, 39, 41, 42, 49, 53, 56, 56, 64, 72, 76, "…", 847, 856, 868, 870, 881], "ζ = 1/2": [37, 37, 42, 42, 45, 45, 50, 50, 52, 52, 59, 59, 66, 66, 71, 71, 84, 84, 85, 85, 90, 90, 102, 102, 104, 104, 111, 111, 114, 114, "…", 826, 826, 832, 832, 844, 844, 866, 866, 877, 877]}, "(0, ζ, 0)": {"ζ = 0": [-18, 0, 0, 0, 28, 34, 39, 42, 43, 48, 50, 57, 59, 60, 65, 82, 83, "…", 841, 844, 860, 882, 883], "ζ = 1/4*": [-35, -24, -8, 11, 26, 34, 44, 46, 47, 54, 56, 60, 60, 63, 67, "…", 842, 843, 860, 883, 884], "ζ = 1/2": [-41, -38, -11, 21, 22, 40, 41, 52, 55, 60, 61, 61, 63, 66, 70, "…", 842, 842, 860, 883, 885]}, "(0, 0, ζ)": {"ζ = 0": [-18, 0, 0, 0, 28, 34, 39, 42, 43, 48, 50, 57, 59, 60, 65, 83, 84, "…", 844, 852, 860, 870, 882], "ζ = 1/4*": [-16, -2, 18, 25, 25, 33, 34, 41, 43, 52, 52, 56, 59, 64, 66, "…", 843, 852, 857, 873, 881], "ζ = 1/2": [11, 11, 15, 15, 29, 29, 41, 41, 51, 51, 55, 55, 60, 60, 68, 68, 79, 79, 89, 89, 99, 99, 102, 102, 112, 112, 112, 112, 122, 122, "…", 833, 833, 838, 838, 843, 843, 853, 853, 878, 878]}}, "density_of_states": {"bin_width_cm-1": 50, "percent_of_modes": [4, 8, 10, 12, 8, 6, 8, 6, 6, 6, 4, 1, 3, 3, 4, 4, 5, 2], "percent_imaginary": 0.4}, "mean_frequency_cm-1": null, "zero_point_energy_meV_per_atom": null, "vibrational_entropy_J_per_K_mol_atoms": null, "isochoric_heat_capacity_J_per_K_mol_atoms": null}, "ground_state": {"method": "r²SCAN", "program": "our DFT code", "energy_above_hull_meV_per_atom": 11, "magnetic_order": "antiferromagnetic", "kind_of_order_is_decided_in_this_method": false}, "notes_on_the_results": {"notes": ["There are imaginary modes at 3 of the 8 wavevectors that were calculated. The lowest calculated mode is 41i cm⁻¹ at q = (0, 1/2, 0). It has 36% of its kinetic energy on Ga, 27% on Cu, 21% on O and 16% on Se. So the crystal would distort at 0 K, unless zero-point motion prevents it. Heat can make such a structure stable, which harmonic phonons can't show.", "The sums over the modes don't count as values, since they need every mode to be real. With every imaginary mode, which is 0.4% of all, taken as a real one of the same size, the sums over the zone give a mean frequency of 365 cm⁻¹, a zero-point energy of 67.9 meV per atom, and at 298 K an entropy of 21.6 and a heat capacity of 18.8 J/(K·mol of atoms). The lowest gap in the spectrum runs from 535 to 583 cm⁻¹.", "The forces are those of its calculated antiferromagnetic order at 0 K.", "The remaining notes are on the crystal's structure and ground state.", "The crystal's relaxation moved far from the starting structure.", "The magnetic order is undecided, since the lowest states are too close to rank with confidence.", "Without a U, the gap in r²SCAN of a compound with moments on an open d shell can be several times too narrow."]}, "run_times": {"this_property": ["Our DFT code, r²SCAN single point, 240 runs (spin-polarised): from 3.0 min (64 atoms, 96 k-points) to 24 min (128 atoms, 48 k-points) on 16 vCPUs, summing to 40 h.", "Our DFT code, PBEsol+U single point, 3 runs (64 atoms, spin-polarised): from 19 s (12 k-points) to 69 s (48 k-points) on 16 vCPUs, summing to 1.9 min.", "Our DFT code, PBEsol+U search for the lowest filling of the orbitals (64 atoms, 4 k-points, spin-polarised, light settings): 59 s on 16 vCPUs (AMD EPYC).", "Our DFT code, PBEsol+U relaxation (64 atoms, 12 k-points, spin-polarised, 9 steps): 74 s on 16 vCPUs (AMD EPYC).", "Our DFT code, PBEsol+U single point with band energies, 2 runs (64 atoms, 48 k-points, spin-polarised): 61 s (bands at 8 k-points) and 1.9 min (bands at 37 k-points) on 16 vCPUs (AMD EPYC).", "Our DFT code, PBEsol+U DFPT permittivity and Born charges with their ground state (64 atoms, 16 k-points, further k-points of its own for the field's response, spin-polarised): 3.4 min on 16 vCPUs (AMD EPYC).", "phonopy, phonon spectrum and thermal properties from given force constants (64 atoms): 23 s on 4 vCPUs (AMD EPYC).", "phonopy, phonon density of states from given force constants (64 atoms): 5 s on 4 vCPUs (AMD EPYC).", "phonopy, phonon dispersion from given force constants (64 atoms): 4 s on 4 vCPUs (AMD EPYC).", "Together these used 645 vCPU-hours."]}}